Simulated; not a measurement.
{"formula": "PrCo2B2", "space_group": "I4/mmm", "property": "plasma frequency and Fermi velocity", "method": {"name": "r²SCAN", "program": "Our DFT code and BoltzTraP2 26.3.1", "known_error": "In our tests on 28 metals, its plasma frequencies missed the measured ones by 13% in the median and were mostly too high, most of all in the magnets Fe and FeSn, at 1.7 and 2.6 times the measured."}, "notes": ["BoltzTraP2 interpolated the bands from 278 irreducible k-points. The sums over the Fermi surface are at 300 K, without spin–orbit coupling. The plasma frequency is Drude's, unscreened. All electrons are taken to have one mean free path λ, which isn't calculated. Correlations that make electrons heavier are left out.", "The remaining notes are on the crystal's structure and ground state.", "Pr is calculated as trivalent, with its 4f electrons held in the core, so their moment and levels are left out. Its PAW file is pslibrary's, regenerated with an added f projector that was set by agreement with VASP."], "caution": "The crystal's structure or ground state is in some doubt; see the notes after the results.", "values": {"plasma_frequency_eV": 4.06, "rms_fermi_velocity_1e5_m_per_s": 4.66, "resistivity_times_mean_free_path_1e-16_ohm_m2": 14.3, "lowest_plasma_frequency_eV": 3.85, "highest_plasma_frequency_eV": 4.44, "resistivity_times_mean_free_path_along_best_axis_1e-16_ohm_m2": 11.9, "resistivity_times_mean_free_path_along_worst_axis_1e-16_ohm_m2": 15.8}, "structure": {"cell": {"a": 3.57, "c": 10.1}, "sites": [["Pr", "2a", 0, 0, 0], ["Co", "4d", 0, 0.5, 0.25], ["B", "4e", 0, 0, 0.3331]], "relaxed_in": "r²SCAN", "starting_structure": "a calculated one from the Materials Project"}, "ground_state": {"method": "r²SCAN", "program": "our DFT code", "energy_above_hull_meV_per_atom": 0, "magnetic_order_without_4f_moments": "none"}, "notes_on_the_results": {"notes": ["The plasma frequency is 3.85 eV in the ab plane and 4.44 along c, with a root mean square of 4.06. On their own k-mesh, these sums have 0.37 states per eV and atom at the Fermi level.", "The resistivity times λ is 15.8 × 10⁻¹⁶ Ω m² in the ab plane and 11.9 along c, with a harmonic mean of 14.3.", "The remaining notes are on the crystal's structure and ground state.", "Learned potentials relaxed some other structures of this formula and put them higher, and DFT didn't calculate them, so one may still be lower."]}, "run_times": {"this_property": ["Our DFT code, r²SCAN single point with band energies, 3 runs (5 atoms, 800 k-points): from 7 s (bands at 108 k-points) to 12 s (bands at 320 k-points) on 4 vCPUs (AMD EPYC), summing to 31 s.", "BoltzTraP2, band interpolation and Boltzmann transport, 2 runs (5 atoms, 5 bands): 6 s (108 irreducible k-points) and 6 s (278 irreducible k-points) on 4 vCPUs (AMD EPYC).", "Together these used 2.9 vCPU-minutes."]}}